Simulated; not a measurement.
{"formula": "Ti2MnNi2Al5", "space_group": "P4/mbm", "property": "plasma frequency and Fermi velocity", "method": {"name": "r²SCAN", "program": "The DFT code and BoltzTraP2 26.3.1", "known_error": "In our tests on 28 metals, its plasma frequencies missed the measured ones by 13% in the median and were mostly too high, most of all in the magnets Fe and FeSn, at 1.7 and 2.6 times the measured."}, "notes": ["BoltzTraP2 interpolated the bands from 273 irreducible k-points. The sums over the Fermi surface are at 300 K, without spin–orbit coupling. The plasma frequency is Drude's, unscreened. All electrons are taken to have one mean free path λ, which isn't calculated. Correlations that make electrons heavier are left out.", "These are the figures of the magnetic order that is given, and can change much with that order.", "The remaining notes are on the crystal's structure and ground state.", "r²SCAN can give a metal moments that are too large, or that the real one lacks, and can choose the wrong order."], "caution": "The crystal's structure or ground state is in some doubt; see the notes after the results.", "structure": {"cell": {"a": 8.658, "c": 3.829}, "sites": [["Ti", "4g", 0.1795, 0.6795, 0], ["Mn", "2a", 0, 0, 0], ["Ni", "4g", 0.3829, 0.8829, 0], ["Al", "2c", 0, 0.5, 0.5], ["Al", "8j", 0.0647, 0.2081, 0.5]], "relaxed_in": "r²SCAN", "starting_structure": "a calculated one from the Alexandria database"}, "values": {"plasma_frequency_eV": 2.03, "rms_fermi_velocity_1e5_m_per_s": 2.2, "resistivity_times_mean_free_path_1e-16_ohm_m2": 28.8, "lowest_plasma_frequency_eV": 1.96, "highest_plasma_frequency_eV": 2.16, "resistivity_times_mean_free_path_along_best_axis_1e-16_ohm_m2": 23.1, "resistivity_times_mean_free_path_along_worst_axis_1e-16_ohm_m2": 32.9}, "ground_state": {"method": "r²SCAN", "program": "dft", "energy_above_hull_meV_per_atom": 76, "magnetic_order": "antiferromagnetic", "kind_of_order_is_decided_in_this_method": false}, "notes_on_the_results": {"notes": ["The plasma frequency is 1.96 eV in the ab plane and 2.16 along c, with a root mean square of 2.03. On their own k-mesh, these sums have 0.47 states per eV and atom at the Fermi level.", "The resistivity times λ is 32.9 × 10⁻¹⁶ Ω m² in the ab plane and 23.1 along c, with a harmonic mean of 28.8.", "The remaining notes are on the crystal's structure and ground state.", "The magnetic order is undecided, since the lowest states are too close to rank with confidence."]}, "run_times": {"this_property": ["r²SCAN single point with band energies, 5 runs (20 atoms, 320 k-points, spin-polarised): from 33 s (bands at 44 k-points) to 89 s (bands at 273 k-points) on 16 vCPUs (Intel Xeon), summing to 5.3 min.", "BoltzTraP2, band interpolation and Boltzmann transport, 3 runs (20 atoms, 20 bands): from 5 s (44 irreducible k-points) to 6 s (273 irreducible k-points) on 4 vCPUs (Intel Xeon), summing to 17 s.", "Together these used 86 vCPU-minutes."]}}